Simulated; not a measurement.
{"formula": "La4IrPtAu2", "space_group": "P2/m", "property": "surface energy and work function", "of": {"face": "(0 0 1)", "termination": "half a plane of Au, with 2 La at 1.97 Å beneath it as cut"}, "method": {"name": "r²SCAN on a slab", "program": "dft", "known_error": "In our r²SCAN tests, work functions were 0.2 eV too low on average and up to 0.7 (37 faces of 16 crystals), and five elements' mean surface energies within 21% of measurement; compounds' are untested."}, "notes": ["The surface stress is rough: in our test on one face of a metal, it went from 0.8 to 1.9 N/m with the mesh and the thickness.", "The cut leaves half of one plane on each side, and a face that ends in a whole plane can have very different values.", "The cut breaks 19.0 La–Au (3.13 to 3.19 Å) bonds per nm², for the two new faces together.", "The slab is bare and stoichiometric. A learned potential (PET-OMat) chose its cut and starting positions, from which r²SCAN relaxed it. A reconstruction may have been missed, and no other thickness was tried.", "The values leave out spin–orbit coupling."], "values": {"surface_energy_J_per_m2": 0.8, "work_function_eV": 3.57, "tensile_surface_stress_averaged_over_directions_N_per_m": 0.2, "outer_atoms_move_out_from_slab_middle_A": {"Au": -0.02}}, "structure": {"cell": {"a": 7.391, "b": 4.272, "c": 7.576, "beta": 109}, "sites": [["La", "2m", 0.2508, 0, 0.7741], ["La", "2n", 0.2348, 0.5, 0.2235], ["Ir", "1a", 0, 0, 0], ["Pt", "1e", 0.5, 0.5, 0], ["Au", "1f", 0, 0.5, 0.5], ["Au", "1g", 0.5, 0, 0.5]], "relaxed_in": "r²SCAN", "starting_structure": "a calculated one from the Alexandria database", "slab": {"atoms": 32, "thickness_A": 14.3, "surface_cell": {"a": 7.39, "b": 8.54, "gamma": 90.0}}}, "ground_state": {"method": "r²SCAN", "program": "dft", "energy_above_hull_meV_per_atom": 32, "magnetic_order": "none"}, "notes_on_the_results": {"notes": ["Another cut of this face gives 0.86 J/m², as the mean of its two sides.", "Another cut of this face gives 0.8 J/m², as the mean of its two sides."]}, "run_times": {"this_property": ["The learned potential PET-OMat, first guess at the structure, which DFT may not use (8 atoms): 13 s on 4 vCPUs (AMD EPYC).", "The learned potential PET-OMat, screening and relaxations of candidate slabs, 3 runs (at most 112 atoms): from 31 s (1 face) to 2.4 min (13 faces) on 16 vCPUs, summing to 3.6 min.", "r²SCAN relaxation in a fixed cell, 5 runs (cell with vacuum): from 46 s (16 atoms, 45 k-points, 4 steps) to 1.9 min (24 atoms, 45 k-points, 4 steps) on 16 vCPUs (Intel Xeon), summing to 7.4 min.", "r²SCAN single point, 9 runs: from 16 s (8 atoms, 1,001 k-points) to 2.0 min (24 atoms, 91 k-points, cell with vacuum) on 16 vCPUs, summing to 7.7 min.", "Together these used 5.0 vCPU-hours.", "These runs were for 5 cuts of its faces together."]}}